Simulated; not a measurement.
{"formula": "Au3Sn2Sb2", "space_group": "C2/m", "property": "Mössbauer parameters", "of": {"nucleus": "121Sb"}, "method": {"name": "r²SCAN+rVV10", "program": "dft", "known_error": "In our tests its isomer shifts missed 16 measured ones by 0.5 mm/s on average, and its quadrupole couplings missed 83 measured ones of various elements, three of them Sb's, by 10% in the median."}, "notes": ["The parameters are for atoms at rest. Velocities are for the γ ray of 37.13 keV. The coupling is eQVzz, for the ground level's tabulated quadrupole moment Q of −543 mb (Stone, IAEA, INDC(NDS)-0833, 2021).", "The isomer shift is against InSb, from the density at the nucleus by a straight line that is fitted to the measured shifts of 16 sites. In our tests that line put InSb itself at +0.47 mm/s, and not at zero. How well it ranks similar crystals hasn't been tested.", "Spin–orbit coupling is left out, which can move the gradients at and beside Au, Sn and Sb. In our tests it moved some heavy elements' by next to nothing, and Bi's in Bi₂Se₃ by over half.", "Where the asymmetry is near 1, the signs and Vzz's axis say little."], "values": {"sites": {"Sb": {"isomer_shift_mm_per_s": -1.64, "quadrupole_coupling_mm_per_s": 5.6, "Vzz_1e21_V_per_m2": -12.8, "asymmetry": 0.83, "Vzz_axis": "along b"}}}, "structure": {"cell": {"a": 12.797, "b": 4.379, "c": 7.172, "beta": 123.38}, "sites": [["Au", "2a", 0, 0, 0], ["Au", "4i", 0.2738, 0, 0.2872], ["Sn", "4i", 0.3613, 0, 0.0102], ["Sb", "4i", 0.1051, 0, 0.4646]], "relaxed_in": "r²SCAN+rVV10", "starting_structure": "a calculated one from the Alexandria database"}, "ground_state": {"method": "r²SCAN+rVV10", "program": "dft", "energy_above_hull_meV_per_atom": 29, "magnetic_order": "none"}, "notes_on_the_results": {"notes": ["By Löwdin's projections, Sb's valence shell holds 1.80 s and 3.40 p electrons, of which the p orbital along the axis of Vzz holds 1.23 electrons, and the two across it 1.09 each on average. These counts move charge from anions to cations, so they compare only between sites with like neighbours, and to about 0.03 electron. In our tests an imbalance of under 0.2 electron followed the gradient poorly. In a few test crystals an s electron was worth about −19 mm/s of shift, and a p electron +1."]}, "run_times": {"this_property": ["r²SCAN+rVV10 single point with electric field gradients, 2 runs (7 atoms): 17 s (1,215 k-points) and 28 s (2,400 k-points) on 16 vCPUs (AMD EPYC).", "r²SCAN+rVV10 single point (7 atoms, 576 k-points): 16 s on 16 vCPUs (AMD EPYC).", "Together these used 16 vCPU-minutes."]}}